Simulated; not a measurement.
{"property": "how strain changes a hop's barrier", "host": "zinc-blende ZnTe", "formula": "ZnTe", "defect": "an interstitial Sn", "symbol": "Sn_i", "method": "Plane-wave PAW DFT, in a supercell of 256 sites with one k-point away from Γ, Gaussian smearing of 0.01 eV and no symmetry, at 0 K and without vibrations, dispersion or spin–orbit coupling. The starts are the lowest form and the highest saddle of the lowest path for long-range travel that a search with elastic bands had found in r²SCAN, without strain and with an older build. r²SCAN relaxed the atoms to 0.005 eV/Å without strain, and to 0.01 at each strain of the series. The saddle, to twice those forces, came from a minimum-mode search that tested its curvature and order once but not its ends, and was mostly followed by relaxations across that mode and our own Newton steps along it. HSE06 and PBEsol each moved the atoms again, without strain. Each method has its own lattice and elastic constants, and its cutoff's middle is 450 eV in r²SCAN, 390 eV in HSE06 and 390 eV in PBEsol. Each relaxed cell was searched for lower electronic states. A strained one starts from the unstrained structure and magnetic order, so another form may come lower under strain. Dipoles come from the stress less the perfect supercell's, averaged over the defect's own symmetry. Charged formation energies have Kumagai and Oba's correction, with r²SCAN's static permittivity and its slope in the strain. Their dipoles take the band edge's own slope, in place of the program's estimated offset. A barrier is a plain difference of energies.", "known_error": "This kind missed its check against measurements. The main methods missed five measured migration volumes, all small, by 93% of their mean size on average. Only one was in a host with a gap, germanium, where r²SCAN has the right sign but over twice the size. No saddle's anisotropy was checked. A migration volume can depend on the supercell's size, mostly in oxides and Ge. In r²SCAN a larger supercell changed 13 of 77 migration volumes by over 10% and 0.5 Å³, with a median of 19% among those. Ten of them were among the 32 in oxides, and two among the five in Ge.", "definitions": "Strain and stress are positive in tension. The conventional cell's a lies along x and its b in the plane of x and y, and tensors are listed as xx, yy, zz, yz, xz and xy. The elastic dipole is minus the formation energy's slope in the strain, with the atoms' chemical potentials fixed. The relaxation volume is that energy's slope in the pressure, where 1 Å³ is 6.24 meV/GPa. It's the crystal's change of volume at a fixed number of sites. An atom's listed neighbours are only its nearest, and may leave out bonds that are over about a tenth longer. A charged defect's values depend on where its electrons go, and have the Fermi level tied to the valence band's top unless they name the conduction band. Where a strain splits either edge, dipoles and slopes take its mean. The barrier is the saddle's energy over the lowest form's, which needn't lie beside it, and leaves out the defect's formation. The migration dipole is the saddle's less the mean over the lowest form's orientations, and a positive migration volume means that pressure raises the barrier. Under biaxial strain the crystal is a film on the named plane with a free face, and under uniaxial stress a bar along the named direction with free sides, both by linear elasticity. Slopes are for the printed orientation under each equivalent plane or direction. The series takes at each sign the one that lowers the energy most, as if the defect could turn, and does so for the form and the saddle separately, so it gives the easiest copy of this hop, which needn't be enough for long-range travel. The barrier's slopes hold only while a strain splits the lowest form's orientations by less than kT.", "notes": ["This charge needn't be the stable one at a given Fermi level."], "host_crystal": {"space_group": "F-43m", "a_b_c_Å": {"r²SCAN": [6.114, 6.114, 6.114], "HSE06": [6.146, 6.146, 6.146], "PBEsol": [6.066, 6.066, 6.066]}, "volume_per_atom_Å3": {"r²SCAN": 28.57, "HSE06": 29.02, "PBEsol": 27.9}, "bulk_modulus_GPa": {"r²SCAN": 50, "HSE06": 48, "PBEsol": 50}, "elastic_constants_in_r²SCAN_GPa": {"C11": 72, "C12": 39, "C44": 34}, "band_gap_eV": {"r²SCAN": 1.8, "HSE06": 2.16, "PBEsol": 1.24}, "gap_under_pressure_meV_per_GPa": {"r²SCAN": 101.0, "HSE06": 109.3, "PBEsol": 94.1}}, "lowest_form": {"charge": 2, "net_spin_μB": 0, "structure_in_r²SCAN": {"point_group_within_0.04_Å": "-43m", "in_words": "One Sn lies between the sites, with 4 Zn at 2.90 Å and 6 Te at 3.14 Å.", "nearest_atoms_Å": ["Sn 0.00 0.00 0.00", "Zn 1.68 -1.67 1.67", "Zn -1.67 1.67 1.67", "Zn -1.67 -1.67 -1.67", "Zn 1.68 1.67 -1.67", "Te -3.14 0.00 0.00", "Te 0.00 -3.14 0.00", "Te 3.14 0.00 0.00", "Te 0.00 3.14 0.00", "Te 0.00 0.00 3.14", "Te 0.00 0.00 -3.14"]}, "Bader_charges_and_volumes_in_r²SCAN": "Sn +0.64 e and 21.8 Å³; the perfect host's Te -0.61 e and 40.1 Å³; the perfect host's Zn +0.61 e and 17.0 Å³", "elastic_dipole_eV": {"r²SCAN": [12.4, 12.4, 12.4, 0.0, 0.0, 0.0], "HSE06": [11.8, 11.8, 11.8, 0.0, 0.0, 0.0], "PBEsol": [12.2, 12.2, 12.2, 0.0, 0.0, 0.0]}, "relaxation_volume_Å3": {"r²SCAN": 40.0, "HSE06": 39.7, "PBEsol": 38.7}, "relaxation_volume_with_the_Fermi_level_at_the_conduction_band_Å3": {"r²SCAN": 72.4, "HSE06": 74.7, "PBEsol": 68.8}}, "saddle": {"charge": 2, "net_spin_μB": 0, "structure_in_r²SCAN": {"point_group_within_0.04_Å": "m", "in_words": "One Sn has 2 Te at 2.90 Å and 1 Te at 3.13 Å, and lies 1.13 Å from a site of Zn, which in the perfect crystal has 4 neighbours at a mean 2.65 Å. One Zn lies between the sites, with 4 Te at 2.62 to 2.75 Å. The host's other largest moves are Te by 0.65 Å, Te by 0.40 Å, Te by 0.40 Å and Zn by 0.33 Å.", "nearest_atoms_Å": ["Zn -0.28 1.79 0.28", "Sn 0.28 -1.79 -0.28", "Te 1.46 0.87 -1.46", "Te -1.76 0.20 1.76", "Te -1.93 3.47 -1.15", "Te 1.15 3.47 1.93", "Te -2.22 -2.89 -1.27", "Te 1.27 -2.89 2.22", "Zn 2.93 2.11 0.42"]}, "Bader_charges_and_volumes_in_r²SCAN": "Sn +0.72 e and 28.6 Å³; Zn +0.62 e and 15.7 Å³", "elastic_dipole_eV": {"r²SCAN": [13.5, 15.1, 13.5, -4.0, 1.8, 4.0], "HSE06": [12.8, 14.4, 12.8, -3.9, 1.7, 3.9], "PBEsol": [12.2, 13.9, 12.2, -4.0, 2.0, 4.0]}, "relaxation_volume_Å3": {"r²SCAN": 45.1, "HSE06": 44.9, "PBEsol": 40.7}, "relaxation_volume_with_the_Fermi_level_at_the_conduction_band_Å3": {"r²SCAN": 77.5, "HSE06": 80.0, "PBEsol": 70.8}}, "hop": {"largest_moves_between_its_ends": "Zn by (0.2, 2.9, -0.2) Å and Sn by (-1.3, 1.2, 1.2) Å", "barrier_eV": {"r²SCAN": 0.93, "HSE06": 0.94, "PBEsol": 1.01}, "migration_dipole_eV": {"r²SCAN": [1.1, 2.7, 1.1, -4.0, 1.8, 4.0], "HSE06": [1.0, 2.6, 1.0, -3.9, 1.7, 3.9], "PBEsol": [0.1, 1.8, 0.1, -4.0, 2.0, 4.0]}, "migration_volume_Å3": {"r²SCAN": 5.2, "HSE06": 5.3, "PBEsol": 2.1}, "slopes_of_the_barrier": {"meV_per_%_of_biaxial_strain": {"(0 0 1), (1 0 0)": {"r²SCAN": -26, "HSE06": -26, "PBEsol": -17}, "(0 1 0)": {"r²SCAN": 8, "HSE06": 8, "PBEsol": 18}}, "meV_per_%_of_strain_under_uniaxial_stress": {"[1 1 0], [0 1 -1]": {"r²SCAN": -54, "HSE06": -53, "PBEsol": -49}, "[1 -1 0], [0 1 1]": {"r²SCAN": 28, "HSE06": 28, "PBEsol": 32}, "[1 0 -1]": {"r²SCAN": 22, "HSE06": 21, "PBEsol": 29}, "[1 0 1]": {"r²SCAN": -14, "HSE06": -13, "PBEsol": -11}}}, "classical_rates_with_an_assumed_prefactor_of_1e13_per_s": {"at_400_°C": {"log10_of_hops_per_s": {"r²SCAN": 6.1, "HSE06": 6.0, "PBEsol": 5.4}, "factor_at_1_GPa_of_pressure": {"r²SCAN": 0.57, "HSE06": 0.57, "PBEsol": 0.8}, "range_of_the_methods_in_decades": 0.6}}}, "agreement_of_the_methods": "Each of the defect's volumes and slopes has 3 methods. Of the 11 that aren't close to zero, they agree on every sign, and their range is a median 14% of the largest size.", "series_in_r²SCAN": {"hydrostatic_pressure": {"volume_change_%": [-1.5, 0.0, 1.5], "pressure_GPa": [0.77, 0.0, -0.72], "lowest_form": {"mean_distance_from_Sn_to_its_4_nearest_Zn_Å": [2.885, 2.9, 2.914]}, "saddle": {"mean_distance_from_Sn_to_its_3_nearest_Te_Å": [2.972, 2.981, 2.99]}, "barrier_eV": [0.948, 0.927, 0.9]}, "biaxial_strain_on_(0 0 1)_unless_another_is_named": {"strain_%": [-2.0, -1.0, 0.0, 1.0, 2.0], "stress_GPa": [-1.47, -0.71, 0.0, 0.66, 1.27], "volume_change_per_unit_strain": 0.91, "lowest_form": {"mean_distance_from_Sn_to_its_4_nearest_Zn_Å": [2.882, 2.891, 2.9, 2.908, 2.917]}, "saddle": {"plane": ["(0 1 0)", "(0 1 0)", null, "(0 0 1)", "(0 0 1)"], "mean_distance_from_Sn_to_its_3_nearest_Te_Å": [2.969, 2.975, 2.981, 2.986, 2.99]}, "barrier_eV": [0.879, 0.911, 0.927, 0.893, 0.846]}, "uniaxial_stress_along_[1 1 0]_unless_another_is_named": {"strain_%": [-1.0, 0.0, 1.0], "stress_GPa": [-0.69, 0.0, 0.66], "volume_change_per_unit_strain": 0.45, "lowest_form": {"mean_distance_from_Sn_to_its_4_nearest_Zn_Å": [2.895, 2.9, 2.904]}, "saddle": {"direction": ["[1 -1 0]", null, "[1 1 0]"], "mean_distance_from_Sn_to_its_3_nearest_Te_Å": [2.979, 2.981, 2.985]}, "barrier_eV": [0.897, 0.927, 0.87]}}, "run_times": ["r²SCAN relaxation and search for lower states of the perfect supercell, in the DFT code (256 atoms): 494 s on 32 vCPUs (AMD EPYC).", "r²SCAN relaxation and search for lower states, in the DFT code (257 atoms): 723 s on 32 vCPUs (AMD EPYC 9755).", "r²SCAN relaxations and searches for lower states under strain of the perfect supercell, in the DFT code, 5 runs (256 atoms): 1,006 to 2,135 s each on 32 vCPUs (AMD EPYC 9755, Intel Xeon 6975P-C).", "r²SCAN relaxations and searches for lower states under strain, in the DFT code (257 atoms): 4,423 s on 32 vCPUs (Intel Xeon 6975P-C).", "r²SCAN saddle search and search for lower states, in the DFT code (257 atoms): 2,756 s on 32 vCPUs (AMD EPYC 9755).", "r²SCAN saddle searches and searches for lower states under strain, in the DFT code (257 atoms): 5,549 s on 32 vCPUs (AMD EPYC 9755).", "HSE06 relaxation and search for lower states of the perfect supercell, in the DFT code (256 atoms): 110 s on one H100.", "HSE06 relaxation and search for lower states, in the DFT code (257 atoms): 113 s on one H100.", "HSE06 saddle search and search for lower states, in the DFT code (257 atoms): 122 s on one H100.", "PBEsol relaxation and search for lower states of the perfect supercell, in the DFT code (256 atoms): 418 s on 32 vCPUs (AMD EPYC 9755).", "PBEsol relaxation and search for lower states, in the DFT code (257 atoms): 570 s on 32 vCPUs (Intel Xeon Platinum 8488C).", "PBEsol saddle search and search for lower states, in the DFT code (257 atoms): 696 s on 32 vCPUs (AMD EPYC 9755)."]}